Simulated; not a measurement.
{"material": "amorphous SiO₂/largely crystalline HfO₂ with an oxide layer of Te", "family": "dipole layers between amorphous silica and largely crystalline hafnia", "design": {"dopant": "Te", "codopant": null, "share": 50}, "added_cations_1e14_per_cm2": {"Te": 7.26}, "method": "Learned potentials made this structure. NEP89 quenched the two films, and PET-MAD relaxed them, and then, with every mass set to 25 u, melted the middle of the stack at 5000 K, held it at 3200 K for 4.5 ps, cooled it to 1400 K in 9 ps and then to 100 K, and relaxed it. r²SCAN at 500 eV (PAW, Γ point, dipole correction) then relaxed it for up to 12 steps, towards 0.12 eV/Å. Atoms tagged 0 stayed where the potentials put them, and those tagged 2 moved as one body. The undoped stacks' and crystalline oxides' values were calculated beforehand in the DFT code, with the same PAW files. A threshold shift is the vacuum step of a blank, which is the same stack with a layer of HfO₂, less this stack's.", "check_against_measurements": "This method missed its check: for six elements, differences between mean shifts were 0.32 V off, where 0.25 was allowed and predicting no change gives 0.44. That supports a large change's direction, and not its size. The other quantities are unchecked. No measured shift was compared for Te.", "limits": "There is no silicon channel, gate metal or fixed charge, and the layer was put at the interface by hand. The potentials have no explicit long-range electrostatics. PET-MAD's energies favour large dipoles more than r²SCAN's do, so it probably exaggerates differences between layers. The slab's free faces can set its gap. The melt's height is fixed by an assumed volume for each oxide, which the added thickness mostly repeats.", "note": "This is one small glass. Its step scatters from glass to glass by 0.6 to 1.2 V, depending on the layer, so only the mean of many is a prediction. A state's shares are as the DFT code divides it among the atoms, and another division would give other shares.", "zero_of_the_shifts": "The blank only adds HfO₂ to HfO₂, which should shift nothing, yet its vacuum step lies 0.26 ± 0.05 V from that of the stack with no layer, for an unknown cause. So the zero of these shifts is unsure by about that much, and those from the blank were mostly more negative than the measured ones.", "threshold_shift_of_all_cells_V": {"mean": -0.907, "standard_error": 0.072, "cells": 128, "mean_from_the_stack_with_no_layer": -0.642}, "r2SCAN": {"vacuum_step_hafnia_less_silica_eV": -0.938, "slab_gap_eV": 3.728, "highest_filled_state_shares": {"Si": 0.02, "O": 0.78, "Hf": 0.02, "Te": 0.18}, "lowest_empty_state_shares": {"Si": 0.02, "O": 0.46, "Hf": 0.05, "Te": 0.47}, "threshold_shift_V": -0.928, "largest_force_left_eV_per_angstrom": 0.119, "dopants": {"Te": {"effective_coordination_number": 3.31, "oxygen_bond_angstrom": 1.935, "share_of_its_oxygens_on_Si": 0.36, "share_of_its_oxygens_on_Hf": 0.52}}, "Si_O_Si_bridges": 41, "oxygens_on_one_Si": 14, "O_O_bonds": 0}, "structure_from_the_learned_potentials": {"cell_angstrom": [10.5, 10.5, 30.0], "elements": "Si O O O O Si O Si O O O O O O O O Si O O O O Si Si O Si Si Si Si O O O O O O O O O Si O O O Si Si O O O Si O Si Si Si Si O O Si O O O O O O O Si Si O O Si Si O Si O O O O O O O Hf O O O O O O Hf Hf Hf Hf Hf Hf Hf O O Hf Hf Hf Hf Hf Hf Hf Hf Hf Hf O O O O O Hf O O O Hf O O Hf O O O O O O O O O O O O O Hf O O Hf O O O O O Hf O O O O O O O O Te O O O Te O O O O O O O O O Te Te O Te Te Te Te", "tags": "000001100110010111111111100010001000000110111110011101001001010011111110221112121112121112222121111112212212211121221112221222122211222211122112111111111111111111111111", "positions_angstrom": [[9.438, 1.567, 7.298], [3.667, 6.087, 7.457], [10.252, 8.343, 5.677], [7.912, 2.169, 7.451], [0.241, 3.894, 8.579], [7.58, 0.244, 12.724], [3.539, 9.329, 13.186], [0.986, 3.529, 7.206], [6.335, 0.138, 7.212], [3.872, 4.472, 10.29], [6.212, 9.535, 9.594], [3.45, 8.221, 8.98], [4.907, 9.695, 5.32], [1.155, 2.323, 10.722], [9.073, 8.654, 8.177], [1.701, 4.332, 12.29], [10.151, 9.428, 11.82], [3.508, 3.268, 16.19], [1.43, 5.92, 9.869], [0.867, 9.372, 12.894], [0.983, 4.418, 16.294], [6.224, 8.067, 10.288], [6.543, 10.067, 17.749], [8.698, 9.543, 12.591], [0.026, 5.175, 9.529], [6.342, 1.71, 7.567], [2.511, 9.424, 8.39], [1.383, 8.343, 5.881], [7.643, 10.064, 16.559], [2.467, 2.821, 7.328], [5.47, 8.047, 7.261], [5.261, 2.635, 6.751], [5.09, 10.075, 17.051], [9.355, 0.16, 6.517], [1.267, 4.969, 6.531], [10.402, 2.577, 6.442], [9.43, 6.233, 8.917], [3.481, 10.419, 5.732], [10.253, 1.352, 8.692], [1.837, 10.409, 9.497], [5.492, 6.837, 9.504], [2.72, 5.62, 6.211], [2.129, 10.064, 13.762], [9.983, 4.476, 10.892], [5.89, 1.676, 9.152], [5.474, 8.235, 11.73], [0.467, 3.441, 11.694], [7.583, 8.795, 5.932], [6.082, 9.27, 6.397], [6.002, 0.519, 10.258], [4.911, 9.633, 12.417], [9.14, 7.725, 9.51], [2.229, 6.995, 5.447], [10.206, 0.3, 11.012], [9.071, 9.065, 6.588], [2.196, 9.582, 5.162], [10.006, 2.869, 12.852], [1.453, 8.596, 7.487], [3.56, 4.339, 5.544], [7.765, 7.638, 10.37], [3.37, 10.364, 7.372], [10.177, 8.241, 10.683], [4.518, 7.212, 8.27], [3.714, 2.834, 6.231], [6.184, 10.135, 13.34], [0.666, 3.436, 18.838], [8.554, 2.958, 13.571], [0.236, 4.588, 17.72], [1.952, 6.6, 14.68], [0.679, 0.986, 9.942], [4.722, 0.272, 11.253], [3.457, 1.497, 5.301], [0.287, 9.734, 22.812], [3.792, 1.961, 23.02], [4.618, 5.004, 13.246], [5.245, 2.186, 17.394], [3.744, 3.365, 19.118], [7.29, 0.488, 24.4], [3.764, 5.925, 19.009], [7.286, 9.734, 22.813], [2.037, 5.802, 20.896], [7.314, 3.603, 12.722], [3.84, 0.825, 19.333], [5.538, 6.895, 24.831], [5.494, 7.179, 19.398], [3.79, 0.487, 24.399], [4.949, 4.472, 17.512], [5.465, 2.04, 19.506], [2.152, 7.273, 19.452], [2.038, 8.326, 23.296], [9.039, 3.079, 23.316], [9.037, 4.453, 24.785], [2.04, 1.638, 24.836], [0.252, 10.072, 20.65], [5.539, 8.325, 23.296], [7.152, 4.586, 20.709], [2.108, 1.89, 19.356], [1.036, 9.785, 17.277], [7.282, 10.056, 20.678], [3.723, 4.678, 20.71], [3.846, 9.884, 20.762], [7.288, 5.745, 24.41], [3.788, 5.745, 24.41], [6.808, 8.839, 18.825], [9.038, 6.894, 24.831], [5.537, 9.699, 24.763], [10.291, 0.322, 15.974], [2.036, 4.453, 24.785], [5.54, 3.077, 23.317], [0.531, 8.635, 19.132], [5.906, 6.269, 17.651], [6.942, 0.742, 18.836], [0.288, 5.744, 24.409], [3.584, 5.639, 16.265], [3.786, 4.485, 22.831], [0.289, 0.488, 24.399], [9.962, 8.379, 16.71], [9.129, 4.623, 17.521], [5.61, 8.581, 21.168], [0.287, 4.486, 22.829], [5.538, 4.453, 24.784], [7.289, 4.487, 22.83], [1.98, 0.612, 20.944], [0.289, 1.963, 23.02], [9.041, 9.698, 24.764], [2.037, 6.894, 24.829], [5.513, 3.275, 21.219], [3.789, 7.209, 23.014], [0.288, 7.208, 23.012], [9.039, 8.324, 23.296], [8.992, 3.665, 21.072], [3.849, 8.469, 19.31], [2.04, 3.077, 23.316], [9.04, 1.637, 24.838], [7.288, 7.208, 23.013], [7.29, 1.963, 23.021], [6.422, 3.852, 18.974], [5.403, 5.804, 20.938], [0.355, 4.51, 20.688], [5.541, 1.638, 24.838], [2.04, 9.7, 24.764], [2.492, 0.897, 17.188], [9.022, 0.532, 20.821], [3.784, 9.733, 22.811], [6.387, 4.145, 16.07], [0.613, 0.589, 18.808], [2.281, 1.096, 13.953], [9.082, 9.482, 15.49], [2.018, 9.299, 15.262], [7.161, 6.065, 14.094], [2.082, 8.541, 21.157], [3.165, 7.643, 15.696], [5.616, 0.63, 21.039], [7.265, 0.832, 11.246], [9.853, 6.238, 20.755], [7.47, 6.429, 19.895], [0.686, 5.897, 18.587], [2.213, 7.96, 17.324], [8.126, 1.375, 13.752], [2.017, 3.232, 21.108], [8.927, 8.564, 20.88], [2.462, 4.552, 15.086], [7.883, 5.226, 15.916], [8.792, 3.816, 14.926], [6.319, 5.283, 12.596], [2.839, 5.574, 11.243], [9.138, 7.286, 19.401], [4.09, 1.26, 16.184]]}, "structure_after_r2SCAN": {"cell_angstrom": [10.5, 10.5, 30.0], "elements": "Si O O O O Si O Si O O O O O O O O Si O O O O Si Si O Si Si Si Si O O O O O O O O O Si O O O Si Si O O O Si O Si Si Si Si O O Si O O O O O O O Si Si O O Si Si O Si O O O O O O O Hf O O O O O O Hf Hf Hf Hf Hf Hf Hf O O Hf Hf Hf Hf Hf Hf Hf Hf Hf Hf O O O O O Hf O O O Hf O O Hf O O O O O O O O O O O O O Hf O O Hf O O O O O Hf O O O O O O O O Te O O O Te O O O O O O O O O Te Te O Te Te Te Te", "tags": "000001100110010111111111100010001000000110111110011101001001010011111110221112121112121112222121111112212212211121221112221222122211222211122112111111111111111111111111", "positions_angstrom": [[9.438, 1.567, 7.298], [3.667, 6.087, 7.457], [10.252, 8.343, 5.677], [7.912, 2.169, 7.451], [0.241, 3.894, 8.579], [7.543, 0.057, 12.762], [3.52, 9.023, 13.085], [0.986, 3.529, 7.206], [6.335, 0.138, 7.212], [3.803, 4.501, 10.474], [6.195, 9.449, 9.564], [3.45, 8.221, 8.98], [4.907, 9.695, 5.32], [1.099, 2.269, 10.717], [9.073, 8.654, 8.177], [1.541, 4.208, 12.333], [10.143, 9.31, 11.849], [3.649, 2.236, 16.125], [1.376, 5.864, 9.979], [0.844, 9.089, 12.91], [1.018, 3.091, 16.194], [6.226, 7.974, 10.252], [6.59, 8.844, 17.708], [8.7, 9.39, 12.638], [-0.022, 5.147, 9.553], [6.342, 1.71, 7.567], [2.511, 9.424, 8.39], [1.383, 8.343, 5.881], [7.685, 8.749, 16.502], [2.467, 2.821, 7.328], [5.47, 8.047, 7.261], [5.261, 2.635, 6.751], [5.135, 8.931, 17.052], [9.355, 0.16, 6.517], [1.267, 4.969, 6.531], [10.402, 2.577, 6.442], [9.43, 6.233, 8.917], [3.481, 10.419, 5.732], [10.253, 1.352, 8.692], [1.822, 10.384, 9.495], [5.506, 6.758, 9.447], [2.72, 5.62, 6.211], [2.13, 9.467, 13.894], [9.874, 4.403, 10.864], [5.913, 1.608, 9.17], [5.465, 8.084, 11.677], [0.328, 3.346, 11.669], [7.583, 8.795, 5.932], [6.082, 9.27, 6.397], [5.993, 0.419, 10.262], [4.884, 9.454, 12.376], [9.133, 7.711, 9.498], [2.229, 6.995, 5.447], [10.23, 0.195, 11.057], [9.071, 9.065, 6.588], [2.196, 9.582, 5.162], [9.86, 2.668, 12.746], [1.453, 8.596, 7.487], [3.56, 4.339, 5.544], [7.768, 7.584, 10.352], [3.37, 10.364, 7.372], [10.172, 8.175, 10.67], [4.518, 7.212, 8.27], [3.714, 2.834, 6.231], [6.137, 9.93, 13.332], [0.761, 2.383, 18.812], [8.477, 2.735, 13.602], [0.373, 3.528, 17.638], [1.887, 5.567, 14.782], [0.642, 0.922, 9.955], [4.704, 0.137, 11.248], [3.457, 1.497, 5.301], [0.34, 8.415, 22.801], [3.844, 0.642, 23.009], [4.521, 4.67, 13.449], [5.298, 1.074, 17.362], [3.784, 2.144, 19.1], [7.343, -0.831, 24.39], [3.942, 4.695, 18.997], [7.339, 8.415, 22.803], [2.121, 4.514, 20.792], [7.193, 3.404, 12.822], [3.888, -0.387, 19.343], [5.591, 5.576, 24.821], [5.583, 5.964, 19.472], [3.842, -0.832, 24.388], [4.995, 3.315, 17.492], [5.525, 0.796, 19.455], [2.206, 6.033, 19.372], [2.091, 7.006, 23.286], [9.092, 1.76, 23.305], [9.09, 3.134, 24.775], [2.093, 0.319, 24.825], [0.33, 8.792, 20.638], [5.592, 7.006, 23.285], [7.196, 3.332, 20.7], [2.165, 0.679, 19.334], [1.068, 8.701, 17.222], [7.349, 8.796, 20.667], [3.807, 3.424, 20.699], [3.884, 8.651, 20.757], [7.341, 4.426, 24.4], [3.841, 4.426, 24.399], [6.875, 7.617, 18.81], [9.091, 5.575, 24.821], [5.59, 8.38, 24.752], [10.253, -0.802, 15.931], [2.089, 3.134, 24.774], [5.592, 1.758, 23.306], [0.587, 7.442, 19.056], [6.059, 5.13, 17.655], [7.017, -0.477, 18.787], [0.341, 4.425, 24.398], [3.602, 4.609, 16.286], [3.839, 3.166, 22.82], [0.342, -0.831, 24.389], [10.09, 7.24, 16.609], [9.259, 3.738, 17.63], [5.699, 7.308, 21.166], [0.34, 3.167, 22.819], [5.591, 3.134, 24.774], [7.342, 3.168, 22.819], [2.043, -0.654, 20.925], [0.342, 0.644, 23.01], [9.094, 8.378, 24.754], [2.09, 5.575, 24.819], [5.58, 1.988, 21.197], [3.842, 5.89, 23.004], [0.34, 5.889, 23.002], [9.092, 7.005, 23.286], [9.046, 2.439, 21.066], [3.928, 7.22, 19.346], [2.093, 1.758, 23.305], [9.092, 0.318, 24.827], [7.341, 5.889, 23.003], [7.343, 0.644, 23.011], [6.446, 2.665, 18.964], [5.491, 4.553, 20.988], [0.417, 3.207, 20.728], [5.594, 0.318, 24.828], [2.092, 8.381, 24.754], [2.535, -0.128, 17.222], [9.086, -0.754, 20.846], [3.837, 8.414, 22.801], [6.517, 3.199, 16.093], [0.64, -0.583, 18.808], [2.304, 0.431, 14.447], [9.139, 8.295, 15.412], [2.082, 8.368, 15.158], [6.961, 5.658, 14.552], [2.09, 7.267, 21.141], [3.215, 6.59, 15.626], [5.683, -0.641, 21.001], [7.252, 0.662, 11.276], [10.179, 5.006, 20.372], [7.602, 5.178, 19.93], [1.096, 4.867, 18.135], [2.408, 7.051, 17.272], [8.054, 1.174, 13.795], [2.067, 1.953, 21.107], [9.015, 7.253, 20.836], [2.496, 3.508, 15.078], [7.78, 4.56, 16.222], [8.852, 3.566, 14.917], [6.227, 5.082, 12.916], [2.686, 5.508, 11.417], [9.177, 6.089, 19.271], [4.09, 0.212, 16.145]]}, "run_times": ["melt and quench of 2 cells with the learned potential PET-MAD, 64 runs (168 atoms): 2,813 to 6,024 s each on 4 vCPUs (AMD EPYC, Intel Xeon).", "r²SCAN relaxation, 128 runs (168 atoms): 122 to 810 s each on 16 vCPUs (AMD EPYC, Intel Xeon).", "HSE06 single point, 4 runs (168 atoms): 427 to 714 s each on 16 vCPUs (AMD EPYC, Intel Xeon)."]}